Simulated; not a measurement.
{"formula": "Ni3Se4O10Cl2", "space_group": "C2/m", "property": "lattice thermal conductivity", "of": {"temperature_K": 600}, "method": {"name": "the phonons' Boltzmann equation with three-phonon, four-phonon and isotope scattering but none by spins, and wave-like tunnelling between branches, on forces from r²SCAN+U", "program": "The DFT code, phono3py 4.13 and FourPhonon 1.3, with our own scripts for the force constants", "known_error": "In our tests near 300 K, some in PBEsol, crystals that were too anharmonic for this method or had imaginary modes came out at 0.3 to 4 times the measured value."}, "notes": ["The crystal is taken as perfectly ordered, and any mixing of its elements on one kind of site, as in a solid solution, would usually lower the conductivity, and greatly if their masses differ widely.", "The forces are those of the ferrimagnetic state that was calculated, at 0 K. Heat that the spins carry is left out, and so is their scattering of phonons. That scattering would lower the lattice's part, above all where the spins are disordered. In our test at 300 K, MnF₂, MnO and MnTe, and NiO and Fe₂O₃ with a U, came out at 0.7 to 1.4 times their measured conductivities, but Cr₂O₃ at 3.4 times.", "An element's sites are numbered in the order in which the structure lists them.", "Wavevectors q are in the reciprocal axes of the conventional cell. After ≡ comes the shortest equivalent one.", "The remaining notes are on the crystal's structure and ground state.", "In our tests on oxides of divalent Mn or Ni, the gap in r²SCAN with a U was mostly too narrow, by up to 1.8 eV.", "r²SCAN+U can choose the wrong magnetic order, or give one to a crystal that really has none."], "caution": "Some of these results are doubtful; see the notes after them.", "structure": {"cell": {"a": 7.263, "b": 13.847, "c": 5.771, "beta": 106.79}, "sites": [["Ni", "2a", 0, 0, 0], ["Ni", "4h", 0, 0.1272, 0.5], ["Se", "8j", 0.1517, 0.338, 0.7769], ["Cl", "4i", 0.2031, 0, 0.7438], ["O", "4h", 0, 0.3879, 0.5], ["O", "8j", 0.1405, 0.1095, 0.2345], ["O", "8j", 0.1854, 0.2236, 0.7109]], "relaxed_in": "r²SCAN+U (U = 2.4 eV on Ni)", "starting_structure": "a calculated one from the Materials Project"}, "values": {"conductivity_W_per_m_K": null}, "ground_state": {"method": "r²SCAN+U", "program": "dft", "energy_above_hull_meV_per_atom": 0, "magnetic_order": "ferrimagnetic"}, "notes_on_the_results": {"notes": ["The conductivity isn't settled, since the calculation gives its phonons a mean width of 14.2% of their frequencies, which is too wide for the method, whose limit is 8%. That width may be the method's error, since the crystal has stiff bonds, with phonons up to 902 cm⁻¹, and where such bonds swing, as in a molecular ion, this method can overstate four-phonon scattering. Without four-phonon scattering, whose calculated rates are unsure once they are so high, the mean width would be 5.3%. The fitted force constants give no imaginary phonon.", "The solution itself came to 0.88 W/(m K), as a mean over directions. That and the figures below may be far off, and count as no values. In our tests, crystals that were too anharmonic mostly came out at 0.4 to 0.9 times their measured conductivities, but CuI at 4 times. The force constants were fitted to the forces in 74 randomly displaced supercells, with Born charges found by perturbation theory with PBEsol+U, on the crystal as relaxed in that, with a U of 6.2 eV on Ni.", "By direction, the solution came to 0.78 W/(m K) along a, 0.99 along b and 0.82 along c, and its principal values are 0.72, 0.94 and 0.99. The lowest lies 31° from a.", "The heat capacity is 2.63 MJ/(m³ K). In displacements as large as classical thermal motion's, the cubic forces are 23% of the harmonic ones. The strongest bonds set that figure, which says little of a loosely held atom. Over all the modes, most of which carry little heat, the phonons' widths are on average 14.2% of their frequencies, and would be 5.3% without four-phonon scattering. Four-phonon collisions make 47% of the scattering of those that carry the heat.", "Half of the heat is carried by phonons below 43 cm⁻¹, and nine tenths below 269, in a spectrum that reaches 902 and whose widest gap runs from 499 to 580. Half is carried by free paths of over 5.9 nm, in modes that hold 0.37% of the heat capacity. Half is carried by phonons that are faster than 2.4 km/s, and half by those that live longer than 2.1 ps. These medians follow whichever modes still carry the heat, so more scattering can raise them.", "By frequency, in steps of 100 cm⁻¹ from zero, the shares of the heat are 74, 12, 5, 2, 1, 0 and 2%, with 3% above 700. By branch, counted from the lowest at each wavevector, the first 6 carry 22, 22, 27, 1, 1 and 1%, and the other 51 together 26%.", "These are the 8 modes with the largest shares of the heat on this mesh of 378 wavevectors, each with its number of equivalent wavevectors, its frequency, speed and lifetime, and their joint share: branch 3 at q = (0, 1/3, 0), ×2, 43 cm⁻¹, 5.0 km/s, 6.0 ps, 6.1%; branch 1 at q = (0, 1/3, 0), ×2, 20 cm⁻¹, 2.5 km/s, 15 ps, 3.9%; branch 3 at q = (0, 0, 1/9), ×2, 30 cm⁻¹, 4.3 km/s, 6.1 ps, 3.6%; branch 3 at q = (1/7, 0, 0), ×2, 29 cm⁻¹, 4.3 km/s, 5.7 ps, 3.3%; branch 1 at q = (1/7, 1/3, 0), ×4, 25 cm⁻¹, 2.5 km/s, 7.8 ps, 3.0%; branch 1 at q = (0, 0, 1/9), ×2, 18 cm⁻¹, 2.7 km/s, 12 ps, 2.8%; branch 3 at q = (1/7, 1/3, −1/9), ×4, 49 cm⁻¹, 4.1 km/s, 2.7 ps, 2.8%; branch 1 at q = (1/7, 0, 0), ×2, 16 cm⁻¹, 2.6 km/s, 11 ps, 2.5%. The modes nearest Γ also stand for the longer waves that the mesh misses, so their shares, and those of the lowest frequencies, depend on the mesh. The four-phonon rates are sampled at random, so the lifetime and share of a mode that is scattered mostly that way can be far off.", "It would be 68% higher without four-phonon scattering, the same with one isotope of each element, and the same by relaxation times. Tunnelling between modes gives 53% of it, or 0.47 W/(m K), which is left out of the shares of the heat above. Our own correction for the longest sound waves, which phono3py's mesh samples poorly, gives 8% of the conductivity. In grains of 100 nm, whose walls scatter every phonon, it is 0.84 W/(m K), or 95% as much. That includes 0.47 W/(m K) of tunnelling, which was calculated again with the walls' scattering added to the modes' widths. Of the heat in those grains, tunnelling aside, half is carried below 47 cm⁻¹ and nine tenths below 289, and the lowest three branches carry 66%. With tunnelling, the conductivity within such a grain is 0.74 W/(m K) along a, 0.93 along b and 0.77 along c. Tunnelling isn't calculated again for the mean values without four-phonon scattering and with one isotope of each element, but is held at 0.47 W/(m K).", "By the fitted force constants, the lowest optical mode at Γ is 73 cm⁻¹, with 44% of its kinetic energy on Se, 39% on O (29% on O1) and 11% on Ni; and the lowest mode of the waves that double the cell, at the zone-boundary point q = (1, 0, 0) ≡ (0, 1, 0), is 24 cm⁻¹, with 67% of its kinetic energy on Se and 24% on O. Under 40 cm⁻¹ the fit can be off by tens of cm⁻¹, and can hide a weak instability. A mode can be low because its atoms are heavy, so these shares needn't show which atom is held most loosely.", "At 600 K its phonons are strongly damped. Heat then also shifts their frequencies, which is left out, and can change the value by a third or more. The widths and the four-phonon share may be too high, and the conductivity too low, since the crystal has stiff bonds, with phonons up to 902 cm⁻¹, and where such bonds swing, as in a molecular ion, this method can overstate four-phonon scattering.", "A separate calculation of its harmonic spectrum, by frozen waves, found no imaginary mode at its own wavevectors."]}, "run_times": {"this_property": ["Drawing of randomly displaced supercells: 2 s on 4 vCPUs (AMD EPYC).", "r²SCAN+U single point, 78 runs (spin-polarised): from 11 s (57 atoms, 4 k-points) to 63 s (95 atoms, 6 k-points) on 16 vCPUs, summing to 39 min.", "PBEsol+U single point (19 atoms, 36 k-points, spin-polarised): 18 s on 4 vCPUs (AMD EPYC).", "PBEsol+U single point (19 atoms, 150 k-points, spin-polarised): 20 s on 16 vCPUs (AMD EPYC).", "PBEsol+U relaxation (19 atoms, 36 k-points, spin-polarised, 7 steps): 15 s on 16 vCPUs (AMD EPYC).", "PBEsol+U single point with band energies, 3 runs (19 atoms, 150 k-points, spin-polarised): from 19 s (bands at 45 k-points) to 25 s (bands at 44 k-points) on 16 vCPUs (AMD EPYC), summing to 67 s.", "PBEsol+U DFPT permittivity and Born charges with their ground state (19 atoms, 36 k-points, further k-points of its own for the field's response, spin-polarised): 69 s on 16 vCPUs (AMD EPYC).", "phono3py and FourPhonon, phonon Boltzmann transport with three-phonon scattering and randomly sampled four-phonon processes, after a fit of force constants to given forces (19 atoms, 378 three-phonon q-points): 6.1 min on 16 vCPUs (Intel Xeon).", "Together these used 13 vCPU-hours."]}}